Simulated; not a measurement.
{"series": "Na adatoms on metals' fcc (100) faces", "what_changes": "the substrate's metal", "about": "These values are gathered from the members' own records, and the series may have further members that aren't given here. A pair of members is compared in the methods that have both. The methods disagree on it if two put it in opposite orders, each by more than any stated margin, and it's otherwise too close to tell if one is within that margin. Signs are counted likewise. A percentage is null where the mean size is within the margin. Agreement between methods doesn't show that they're right.", "quantities": [{"quantity": "barrier for hopping, in the easiest direction, in eV", "methods_and_checks": ["Plane-wave PAW in the DFT code. Sites and paths were searched on a learned potential that was corrected to each member's first method, and were converged in every semilocal one, while any hybrid's values are single points. A barrier for hopping is the highest saddle on the lowest route that was found from the adatom's lowest site to a copy of it, less that site's energy. On flat faces, mostly of metals, r²SCAN+rVV10's barriers have a median error of 26% against 87 measurements, which misses our mark of 20%."], "members": [{"member": "Al(100)", "r²SCAN+rVV10": 0.139, "PBEsol": 0.135, "RPBE": 0.134}, {"member": "fcc Co(100)", "RPBE": 0.053, "r²SCAN+rVV10": 0.053}, {"member": "Ni(100)", "RPBE": 0.073, "r²SCAN+rVV10": 0.068}, {"member": "Cu(100)", "r²SCAN+rVV10": 0.076, "PBEsol": 0.083, "RPBE": 0.084}, {"member": "Rh(100)", "note": "Its own record lists a doubt.", "r²SCAN+rVV10": 0.113, "PBEsol": 0.117, "RPBE": 0.114}, {"member": "Pd(100)", "note": "Its own record lists a doubt.", "PBEsol": 0.147, "r²SCAN+rVV10": 0.147, "RPBE": 0.147}, {"member": "Ag(100)", "r²SCAN+rVV10": 0.134, "PBEsol": 0.143, "RPBE": 0.142}, {"member": "Ir(100)", "r²SCAN+rVV10": 0.137, "PBEsol": 0.136, "RPBE": 0.132}, {"member": "Pt(100)", "r²SCAN+rVV10": 0.173, "PBEsol": 0.168, "RPBE": 0.166}, {"member": "Au(100)", "r²SCAN+rVV10": 0.195, "PBEsol": 0.191, "RPBE": 0.19}], "agreement": {"margin": 0.02, "RPBE against r²SCAN+rVV10": {"on_each_member's_sign": {"agree": 10, "disagree": 0}, "on_each_pair's_order": {"agree": 34, "disagree": 0, "too_close_to_tell": 11}, "mean_difference": 0.0, "mean_absolute_difference_as_percent_of_the_mean_size": 3.6, "mean_absolute_difference_in_changes_between_members_as_percent_of_their_mean_size": 12.0}, "PBEsol against r²SCAN+rVV10": {"on_each_member's_sign": {"agree": 8, "disagree": 0}, "on_each_pair's_order": {"agree": 20, "disagree": 0, "too_close_to_tell": 8}, "mean_difference": 0.00075, "mean_absolute_difference_as_percent_of_the_mean_size": 3.1, "mean_absolute_difference_in_changes_between_members_as_percent_of_their_mean_size": 15.2}}}, {"quantity": "adsorption energy, in eV", "methods_and_checks": ["Plane-wave PAW in the DFT code. Sites and paths were searched on a learned potential that was corrected to each member's first method, and were converged in every semilocal one, while any hybrid's values are single points. An adsorption energy is from the clean slab and the free atom, and is negative where the atom binds. Against 26 measured adsorption energies of metal atoms, nearly all on metals, r²SCAN+rVV10's median error is 26% (0.53 eV; always guessing the measured median gives 15%), and it binds too strongly in 21. That misses our mark of 10%."], "members": [{"member": "Al(100)", "r²SCAN+rVV10": -1.819, "PBEsol": -1.757, "RPBE": -1.536}, {"member": "fcc Co(100)", "RPBE": -1.742, "r²SCAN+rVV10": -1.932}, {"member": "Ni(100)", "RPBE": -1.998, "r²SCAN+rVV10": -2.48}, {"member": "Cu(100)", "r²SCAN+rVV10": -2.073, "PBEsol": -2.031, "RPBE": -1.616}, {"member": "Rh(100)", "note": "Its own record lists a doubt.", "r²SCAN+rVV10": -2.763, "PBEsol": -2.684, "RPBE": -2.252}, {"member": "Pd(100)", "note": "Its own record lists a doubt.", "PBEsol": -2.729, "r²SCAN+rVV10": -2.731, "RPBE": -2.262}, {"member": "Ag(100)", "r²SCAN+rVV10": -1.842, "PBEsol": -1.869, "RPBE": -1.48}, {"member": "Ir(100)", "r²SCAN+rVV10": -3.218, "PBEsol": -3.052, "RPBE": -2.645}, {"member": "Pt(100)", "r²SCAN+rVV10": -3.344, "PBEsol": -3.196, "RPBE": -2.764}, {"member": "Au(100)", "r²SCAN+rVV10": -2.609, "PBEsol": -2.538, "RPBE": -2.13}], "agreement": {"margin": 0.02, "all methods": {"on_each_member's_sign": {"agree": 10, "disagree": 0}, "on_each_pair's_order": {"agree": 42, "disagree": 3}}, "RPBE against r²SCAN+rVV10": {"on_each_member's_sign": {"agree": 10, "disagree": 0}, "on_each_pair's_order": {"agree": 42, "disagree": 2, "too_close_to_tell": 1}, "mean_difference": 0.439, "mean_absolute_difference_as_percent_of_the_mean_size": 17.7, "mean_absolute_difference_in_changes_between_members_as_percent_of_their_mean_size": 21.5}, "PBEsol against r²SCAN+rVV10": {"on_each_member's_sign": {"agree": 8, "disagree": 0}, "on_each_pair's_order": {"agree": 27, "disagree": 1}, "mean_difference": 0.0679, "mean_absolute_difference_as_percent_of_the_mean_size": 2.9, "mean_absolute_difference_in_changes_between_members_as_percent_of_their_mean_size": 11.1}}}]}